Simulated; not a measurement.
{"fragment": "MoOF2", "formula": "MoOF2", "face": "Mo(110)", "about": "Part of a network of reactions for the thermal atomic layer deposition of Mo on itself. The slab was cut from the crystal at rev-vdW-DF2's lattice (a = 3.149 Å), and is 6.7 Å thick, with its lowest 50% of atoms held. In rev-vdW-DF2's tests of this slab with Cl, CO and an adatom, a finer k-mesh than the energies' moved an energy of adsorption by up to 0.03 eV (1.5%), a wider cell (where the site was the same) by 0.02 eV (0.8%), and more held layers by 0.02 eV (0.9%), where the percentages are of those energies' mean size. ", "method": "Plane-wave PAW DFT. rev-vdW-DF2 made the structures and vibrations, from starts that learned potentials proposed, and r²SCAN+rVV10, optB88-vdW and RPBE are single points on those structures. optB88-vdW is close kin to rev-vdW-DF2, so their agreement shows little, and RPBE has no dispersion, so it binds large fragments too weakly. A star marks what is adsorbed. Each fragment is alone in its cell on a clean face, where a film that grows is crowded and rough. Energies are electronic, with no zero-point energy unless they say so. The slab is Mo64, with its lowest 32 atoms held, in a cell of 1.12 nm² by 22.5 Å, with a dipole correction. Its k-mesh is 2×2 shifted for structures and 3×3 for energies, which are extrapolated from a Gaussian smearing of 0.2 eV. Each energy had a search for lower electronic states. rev-vdW-DF2's also tested for a magnet, and the other methods have spin only where it found one. Free molecules and solids were relaxed in rev-vdW-DF2 too, in cells and meshes of their own, and each method has one cutoff for them and the slab. Atoms count as bonded within 1.22 times the sum of their covalent radii plus 0.1 Å, and hollows of different stacking aren't told apart. Wavenumbers are with the slab held still, so by the reduced mass the stretch of a bond to one of its atoms is too low, by up to about half where that atom is much the lighter.", "search": "The learned potential PET-MAD relaxed 112 starts, which were made by docking it at random sites. It then tried 64 changes to the lowest. Another learned potential relaxed 144 more starts. DFT relaxed 5 of the proposed structures.", "known_errors": ["Against 9 binding energies of H, O and small molecules on Ru, Rh and Ir, derived from measurements, the mean absolute error was 0.33 eV (29% of the mean size) in rev-vdW-DF2, 0.49 (43%) in r²SCAN+rVV10, 0.33 (29%) in optB88-vdW and 0.29 (25%) in RPBE. In rev-vdW-DF2, all of them were too strong. RPBE's error is mostly that of NH₃ and two alkanes, which it binds too weakly or not at all. In rev-vdW-DF2, 7 differences between them of over 0.2 eV (0.61 on average) were 25% off, and 100% had the right sign. So rev-vdW-DF2 missed our pass mark (0.2 eV and 25%, with differences under 50% off and 85% right in sign). Trends between faces are barely tested. No measured case had a halogen, a precursor or a large ligand, or was on Mo or a compound.", "In all 26 whole reactions that were checked against tabulated enthalpies (of metal halides, carbonyls and RuO₄), all four methods put the way from the gaseous precursor to the film too far uphill, by a mean 1.6 to 1.9 eV a molecule (47% to 57% of the mean size). Their spread doesn't show this error, and how it's shared among the steps is unknown.", "A random 75 early fragments were searched again, about three times as hard and from another seed. In rev-vdW-DF2 that found a state over 0.1 eV lower (3% of a mean formation energy) in 6 of them, by at most 0.8 eV. The larger ones among them had had about 50 to 65 starts on PET-MAD, where later ones have 112."], "first_starts_that_became_something_else_on_PET-MAD": {"MoOF* + F*": 30, "MoF2* + O*": 3}, "adsorption_energy_eV": {"reaction": "MoOF2(g) → MoOF2*", "unpaired_electrons_in_the_gas": 2, "rev-vdW-DF2": -4.45, "r²SCAN+rVV10": -4.63, "optB88-vdW": -4.44, "RPBE": -3.09, "range": "1.54 eV, 37% of their mean size (0.19 eV without RPBE)", "signs": "agree"}, "formation_energy_eV": {"reaction": "Mo(solid) + 2 HF(g) + H2O(g) → MoOF2* + 2 H2(g)", "rev-vdW-DF2": -3.03, "r²SCAN+rVV10": -3.3, "optB88-vdW": -3.35, "RPBE": -2.2, "range": "1.15 eV, 39% of their mean size (0.32 eV without RPBE)", "signs": "agree"}, "desorption": {"about": "Whole, by detailed balance with an ideal gas, assuming that every collision sticks with no barrier, on 15 sites a nm². It may react sooner. The adsorbate's atoms vibrate harmonically on a rigid slab, with imaginary modes and those under 50 cm⁻¹ raised to that, which understates the entropy of what is loosely bound.", "°C": [200, 300, 400], "rev-vdW-DF2_zero_point_change_on_adsorbing_eV": 0.03, "free_energy_of_adsorption_at_10_Pa_eV": {"rev-vdW-DF2": [-3.01, -2.73, -2.44], "r²SCAN+rVV10": [-3.2, -2.91, -2.63], "optB88-vdW": [-3.0, -2.71, -2.43], "RPBE": [-1.66, -1.37, -1.08]}, "log10_rate_constant_per_s": {"rev-vdW-DF2": [-28.3, -20.2, -14.5], "r²SCAN+rVV10": [-30.2, -21.8, -15.9], "optB88-vdW": [-28.2, -20.1, -14.4], "RPBE": [-13.8, -8.3, -4.4], "range": [16.4, 13.5, 11.5], "range_without_RPBE": [2.0, 1.7, 1.5]}}, "in_rev-vdW-DF2": {"bonded": "Mo to 4 Mo; F to 1 Mo; O to 3 Mo", "bonds_to_the_slab_Å": {"Mo1–Mo(s)": [2.51, 2.51, 2.95, 3.01], "F3–Mo(s)": [2.25], "O4–Mo(s)": [2.09, 2.13, 2.2]}, "own_bonds_Å": {"Mo1–F2": 1.91, "Mo1–F3": 1.98, "Mo1–O4": 2.08}, "bader_charge_e": -1.22, "bader_charges_e": {"Mo1": 1.19, "F2": -0.63, "F3": -0.68, "O4": -1.1}, "work_function_eV": {"clean": 4.84, "with_it": 5.29}, "d_band_centre_of_the_bonded_atoms_when_clean_eV": -0.21, "largest_move_of_a_slab_atom_Å": 0.16, "wavenumbers_cm-1": "53 83 113 139 166 196 226 368 381 463 477 594", "poses_and_their_eV_above_it_on_the_structures_mesh": [["Mo to 4 Mo; F to 1 Mo; O to 3 Mo", 0.0], ["Mo to 4 Mo; F to 1 Mo; O to 2 Mo", 0.0], ["Mo to 4 Mo; F to 1 Mo; O to 3 Mo", 0.21], ["Mo to 3 Mo; F to 1 Mo; O to 3 Mo", 0.23]], "structure_Å": "Mo1 0.00 0.00 1.96; F2 -1.04 0.29 3.53; F3 1.48 -1.27 2.34; O4 -0.47 1.94 1.36; Mo(s) -1.00 -1.31 0.06; Mo(s) -1.98 1.28 0.09; Mo(s) 1.81 -1.43 0.12; Mo(s) 0.95 1.19 -0.04; Mo(s) -0.15 3.72 0.11"}, "doubts": ["Some of these results are doubtful; see the notes after them."], "notes_on_the_results": {"doubts": ["In DFT 1 of its 5 starts didn't stay whole, and the lowest of those became MoF2* + O*, so this minimum may be a high and short-lived one, whose energy is no guide to how strongly the face binds it."]}, "run_times": ["a search for a fragment's poses with the learned potential PET-MAD (68 atoms): 349 s on 16 vCPUs (AMD EPYC).", "relaxations with a learned potential, and not DFT (68 atoms): 20 s on one shared H100.", "rev-vdW-DF2 relaxation of a slab, 6 runs (64 to 68 atoms): 29 to 156 s each on 16 vCPUs (AMD EPYC).", "rev-vdW-DF2 single point on a slab, with a search for lower electronic states, 4 runs (64 to 68 atoms): 19 to 425 s each on 16 vCPUs (AMD EPYC).", "r²SCAN+rVV10 single point on a slab, with a search for lower electronic states, 2 runs (64 to 68 atoms): 123 to 184 s each on 16 vCPUs (AMD EPYC).", "optB88-vdW single point on a slab, with a search for lower electronic states, 2 runs (64 to 68 atoms): 37 to 81 s each on 16 vCPUs (AMD EPYC).", "RPBE single point on a slab, with a search for lower electronic states, 2 runs (64 to 68 atoms): 32 to 50 s each on 16 vCPUs (AMD EPYC).", "rev-vdW-DF2 force constants of an adsorbate by finite differences in the DFT code (68 atoms): 401 s on 16 vCPUs (AMD EPYC)."]}